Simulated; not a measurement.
{"formula": "Ta2Pt3Se8", "space_group": "Pbam", "property": "elastic stiffness", "method": {"name": "r²SCAN, from the stresses under strains of about 1% with the atoms relaxed, at 0 K", "program": "dft", "known_error": "In our tests of r²SCAN on semiconductors and insulators without moments, the bulk modulus was typically 6% from the measured one (167 crystals), and the shear modulus 4%, mostly too high (57)."}, "notes": ["The constants are the independent ones, in Voigt's notation, with x along a and y in the plane of a and b.", "The first three moduli are a polycrystal's, as Hill's means of Reuss's and Voigt's bounds, and they give the sound speeds and the Debye temperature. The hydrostatic bulk modulus is a single crystal's, in the limit of zero pressure. The minimum conductivity is Cahill's estimate of what vibrations alone would carry in the same solid fully disordered, at high temperature, and isn't the crystal's.", "An elastically stable crystal can still have unstable vibrations.", "The values leave out spin–orbit coupling."], "caution": "Some of these results are doubtful; see the notes after them.", "values": {"bulk_modulus_GPa": 30.5, "shear_modulus_GPa": 19.0, "young_modulus_GPa": 47.1, "poisson_ratio": 0.24, "elastically_stable": true, "elastic_constants_GPa": {"C11": 36.2, "C12": 15.0, "C13": 10.2, "C22": 54.7, "C23": 13.9, "C33": 139, "C44": 7.8, "C55": 13.1, "C66": 29.9}, "density_g_per_cm3": 8.63, "hydrostatic_bulk_modulus_GPa": 26.7, "bulk_modulus_bounds_GPa": [26.7, 34.2], "shear_modulus_bounds_GPa": [15.1, 22.9], "universal_anisotropy_index": 2.9, "bulk_over_shear_modulus": 1.61, "young_moduli_along_x_y_z_GPa": [31.8, 47.8, 134], "linear_compressibilities_along_x_y_z_per_TPa": [21.7, 11.2, 4.49], "longitudinal_sound_speed_km_per_s": 2.54, "transverse_sound_speed_km_per_s": 1.48, "mean_sound_speed_km_per_s": 1.64, "debye_temperature_K": 171, "minimum_lattice_thermal_conductivity_W_per_m_K": 0.37}, "structure": {"cell": {"a": 11.07, "b": 15.297, "c": 3.587}, "sites": [["Pt", "2a", 0, 0, 0], ["Pt", "4g", 0.1441, 0.2778, 0], ["Ta", "4h", 0.2006, 0.8749, 0.5], ["Se", "4g", 0.0308, 0.8418, 0], ["Se", "4g", 0.2216, 0.9996, 0], ["Se", "4h", 0.0667, 0.3747, 0.5], ["Se", "4h", 0.2347, 0.7085, 0.5]], "relaxed_in": "r²SCAN", "starting_structure": "a calculated one from the Materials Project"}, "ground_state": {"method": "r²SCAN", "program": "dft", "energy_above_hull_meV_per_atom": 0, "magnetic_order": "none"}, "notes_on_the_results": {"notes": ["The crystal is so anisotropic that its polycrystal's shear modulus, and what follows from that, is only a rough guide.", "The remaining notes are on the crystal's structure and ground state.", "At its size, the gap in r²SCAN is typically 20 to 40% too narrow, by our tests, and can be under half the real one."]}, "run_times": {"this_property": ["r²SCAN relaxation in a fixed cell for the elastic constants, 7 runs (26 atoms, 96 k-points): from 37 s (3 steps) to 1.9 min (6 steps) on 16 vCPUs (AMD EPYC), summing to 9.4 min.", "r²SCAN single point for the elastic constants (26 atoms, 96 k-points): 21 s on 16 vCPUs (AMD EPYC).", "Together these used 2.6 vCPU-hours."]}}